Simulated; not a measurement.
{"formula": "CaCoB4", "space_group": "Pbam", "property": "relaxed structure and formation energy", "method": {"name": "r²SCAN", "program": "dft", "known_error": "On alloys and other crystals with few anions or none in our tests, it missed measured formation enthalpies by 0.05 eV per atom and volumes by 1.5% on average. Its competing phases and elements may have used any of our builds. Put on one zero, their energies agreed within 0.13 meV per atom in nine of ten, but about one magnetic run in fifty ended in another state."}, "notes": ["A learned potential took the relaxation's first steps, and DFT finished it. No distortion of lower symmetry was looked for, except any that an order of spins or orbitals brings, so the crystal may be unstable against one.", "The hull is built from a list of measured and predicted phases of these elements, in the same method. Most of those were relaxed by a learned potential and then loosely by DFT, which in a few left the potential's cell as it was.", "In our tests the cohesive energies of 22 transition metals missed by 0.4 eV per atom on average, and a compound carries its elements' errors in proportion.", "The states at the Fermi level are averaged over about 0.1 eV.", "A label such as B1 counts that element's sites, in the structure's order.", "The formation energy is relative to fcc Ca, ferromagnetic fcc Co (lower in r²SCAN than its usual form) and α-rhombohedral B.", "Our list of phases has no other structure of this formula, so none was compared.", "r²SCAN puts the magnetic metals Cr, Fe and Co too low in energy beside many of their compounds, so one that has been made can seem unstable, most of all where that element is among its competing phases. In our tests, the formation energies of CoSb, Co₂P, Zr₂Co, HfCo₂, FeGe, FeSi and Cr₃Si lay about 0.1 to 0.2 eV per atom above measured ones, but those of Pt's alloys with Cr or Fe (CrPt₃, FePt, FePt₃ and Fe₃Pt) lay about as far below."], "values": {"formation_energy_eV_per_atom": -0.369, "energy_above_hull_meV_per_atom": 53, "cohesive_energy_eV_per_atom": 5.63, "band_gap_eV": 0.0, "states_at_fermi_level_per_eV_per_atom": 0.13, "unenhanced_sommerfeld_coefficient_mJ_per_K2_per_mol_of_atoms": 0.31, "density_g_per_cm3": 4.23, "volume_Å3_per_atom": 9.32, "magnetic_order": "none", "dimensions_of_bonding": 3, "is_polar": false, "nearest_neighbours_Å": {"B–B": 1.68, "Co–B": 2.15, "Ca–B": 2.57}, "neighbours": {"Ca": "14 B at 2.57 to 2.68 Å and 4 Co at 2.99 to 3.09 Å", "Co": "10 B at 2.15 to 2.25 Å, 1 Co at 2.56 Å and 4 Ca at 2.99 to 3.09 Å", "B1": "3 B (1 at 1.72, 1 at 1.80 and 1 at 1.88 Å), 2 Co at 2.22 Å and 4 Ca (2 at 2.62 and 2 at 2.68 Å)", "B2": "3 B (1 at 1.68, 1 at 1.71 and 1 at 1.72 Å), 4 Co (2 at 2.24 and 2 at 2.25 Å) and 2 Ca at 2.57 Å", "B3": "3 B (1 at 1.71, 1 at 1.79 and 1 at 1.82 Å), 2 Co at 2.22 Å and 4 Ca at 2.66 Å", "B4": "3 B (1 at 1.79, 1 at 1.80 and 1 at 1.88 Å), 2 Co at 2.15 Å and 4 Ca (2 at 2.66 and 2 at 2.68 Å)"}, "shortest_distances_of_other_pairs_Å": {"Ca–Ca": 3.3}, "lowest_mixture_of_other_formulas": [{"formula": "CaB6", "space_group": "Pm-3m", "share_of_atoms": 0.583, "formation_energy_eV_per_atom": -0.477, "structure_is_from": "the Materials Project"}, {"formula": "CaCo2B2", "space_group": "I4/mmm", "share_of_atoms": 0.417, "formation_energy_eV_per_atom": -0.346, "structure_is_from": "OQMD"}], "energy_above_that_mixture_meV_per_atom": 53}, "structure": {"cell": {"a": 5.919, "b": 11.458, "c": 3.297}, "sites": [["Ca", "4g", 0.1263, 0.1509, 0], ["Co", "4g", 0.1332, 0.4122, 0], ["B", "4h", 0.024, 0.6889, 0.5], ["B", "4h", 0.1109, 0.5457, 0.5], ["B", "4h", 0.1412, 0.9683, 0.5], ["B", "4h", 0.2202, 0.8177, 0.5]], "relaxed_in": "r²SCAN", "before_relaxation": {"source": "a calculated one from the Alexandria database", "space_group": "Pbam", "cell": {"a": 5.93, "b": 11.477, "c": 3.316}, "sites": [["Ca", "4g", 0.1265, 0.1507, 0], ["Co", "4g", 0.1339, 0.4119, 0], ["B", "4h", 0.0246, 0.6897, 0.5], ["B", "4h", 0.111, 0.546, 0.5], ["B", "4h", 0.1403, 0.9686, 0.5], ["B", "4h", 0.2194, 0.8173, 0.5]]}}, "notes_on_the_results": {"notes": ["No lower state came from starting with parallel or opposed spins."]}, "run_times": {"relaxation_and_ground_state": ["The learned potential PET-OMat, first guess at the structure, which DFT may not use (24 atoms): 8 s on 4 vCPUs (Intel Xeon).", "r²SCAN single point, 3 runs (24 atoms): from 20 s (162 k-points, light settings) to 40 s (48 k-points, spin-polarised) on 4 vCPUs (Intel Xeon), summing to 81 s.", "r²SCAN single point, 9 runs: from 7 s to 18 s (both of those: 24 atoms, 162 k-points, spin-polarised, light settings) on 16 vCPUs, summing to 2.1 min.", "r²SCAN relaxation (24 atoms, 180 k-points, 6 steps): 17 s on 16 vCPUs (AMD EPYC).", "r²SCAN single point with band energies (24 atoms, 216 k-points, bands at 176 k-points): 18 s on 16 vCPUs (AMD EPYC).", "Together these used 49 vCPU-minutes."]}}